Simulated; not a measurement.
{"formula": "Tl2CeCl6", "space_group": "P2_1/c", "property": "refractive index and optical absorption", "method": {"name": "r²SCAN+rVV10 by independent particles, moved to HSE06's gap, without excitons, local fields, phonons or spin–orbit coupling", "program": "dft", "known_error": "In our tests on 54 crystals with direct gaps over 1.2 eV, it missed the refractive index measured below the gap by 3% on average, while Abbe numbers were about a quarter too high, and absorption near the edge was often only half the measured."}, "notes": ["If p, d or f levels of Tl form a band edge, spin–orbit coupling mixes them, which can brighten a weak or forbidden transition, though not one that parity forbids, and can shrink the spread between polarisations. r²SCAN+rVV10 misplaces the f levels of Ce, so the transitions from or to them are unreliable.", "The onsets share the error of HSE06's gap. In our three tests on gaps that end in an empty f level, HSE06 without spin–orbit coupling lay 0 to 1.1 eV above the measured optical gap.", "In our tests on five halides of Tl or Pb, HSE06's gap with the coupling was 0.4 to 1.0 eV narrower than the measured one.", "Coordinates of k are in the reciprocal axes of the conventional cell.", "The remaining notes are on the crystal's structure and ground state.", "Without spin–orbit coupling, the gap in r²SCAN+rVV10 of a halide of Tl or Pb is typically about 10% too narrow."], "caution": "Some of these results are doubtful; see the notes after them.", "values": {"refractive_index_at_long_wavelengths": 1.98, "electronic_permittivity": 3.91, "refractive_index_at_589_nm": 2.07, "refractive_index_at_589_nm_by_polarisation": {"at 16° from a": 2.06, "along b": 2.06, "at 51° from c": 2.07}, "birefringence_at_long_wavelengths": 0.008, "birefringence_at_589_nm": 0.01, "abbe_number": null, "onset_of_direct_absorption_at_1_per_μm_eV": 2.8, "onset_above_band_gap_eV": 0.22, "onset_of_direct_absorption_at_10_per_μm_eV": 3.53, "direct_absorption_at_589_nm_per_μm": 0, "efficiency_of_an_ideal_solar_cell_0.5_μm_thick_by_direct_absorption_percent": 7.3}, "structure": {"cell": {"a": 7.168, "b": 7.334, "c": 12.356, "beta": 124.5}, "sites": [["Tl", "4e", 0.2687, 0.0579, 0.7538], ["Ce", "2a", 0, 0, 0], ["Cl", "4e", 0.1806, 0.0069, 0.2527], ["Cl", "4e", 0.2365, 0.7071, 0.0338], ["Cl", "4e", 0.3316, 0.2041, 0.0359]], "relaxed_in": "r²SCAN+rVV10", "starting_structure": "a calculated one from the Alexandria database"}, "ground_state": {"method": "r²SCAN+rVV10", "program": "dft", "energy_above_hull_meV_per_atom": 18, "magnetic_order": "none"}, "notes_on_the_results": {"notes": ["Every transition is moved up by 1.18 eV, which makes the least direct gap 2.58 eV, as in HSE06. That is also its band gap.", "The transition across r²SCAN+rVV10's least direct gap, at a point near k = (0, 0.25, 0), is forbidden or nearly so: its Kane energy 2|p|²/m is under 0.01 eV. No transition at that point up to 3.0 eV higher has a mean Kane energy of 1 eV.", "Some polarisation reaches 1 per μm at 2.78 eV, and at 2.86 eV all of them do, a spread of 0.08 eV. The first polarisation lies at 59° from a and the last at 23° from a, 83° apart.", "Up to 10 eV, the mean ε₂, smoothed by 0.1 eV, has peaks of 1.8 at 3.9 eV, 2.4 at 5.2 eV and 7.8 at 7.5 eV.", "The mean index rises by 0.0990 from 656 to 486 nm, for an Abbe number of 10.8, which doesn't count, since the crystal absorbs at or near those wavelengths.", "Sunlight (AM1.5G) offers 5.3 mA/cm² above the band gap of 2.58 eV, of which a film 500 nm thick on a mirror, with no reflection at its front, absorbs 3.5. With only the radiative loss of a perfect absorber with that gap, a film's efficiency would be 7.3%.", "Spin–orbit coupling, which is left out, narrows the least direct gap by 0.13 eV, and may move the onsets by as much.", "The remaining notes are on the crystal's structure and ground state.", "The crystal's relaxation moved far from the starting structure."]}, "run_times": {"this_property": ["HSE06 single point with band energies (18 atoms, 36 k-points, bands at 8 k-points): 3.2 min on 32 vCPUs (AMD EPYC).", "r²SCAN+rVV10 single point with independent-particle optics (18 atoms, 36 k-points, 18-point k-mesh for the optics, 198 bands, k·p interpolation between the k-points): 28 s on 16 vCPUs (AMD EPYC).", "r²SCAN+rVV10 single point with independent-particle optics (18 atoms, 36 k-points, 1 k-point for the optics, 53 empty bands): 24 s on 16 vCPUs (AMD EPYC).", "Together these used 1.9 vCPU-hours."]}}